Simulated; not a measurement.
{"film": "amorphous In–Ga–Zn oxide (In:Ga:Zn = 2:3:1)", "defect": "one H in an oxygen vacancy", "method": "Plane-wave PAW DFT in VASP 6.6.1, with the potentials In_d, Ga_d_GW, Zn, O and H, at 450 eV, in a periodic amorphous cell of about 72 metal atoms, made self-consistent at the one k-point (¼, ¼, ¼). Each run begins with a rough one in PBEsol, which in a charged cell gives a BRMIX warning, as it starts from neutral atoms. Every run is a single point at a structure that r²SCAN relaxed in our DFT code, in a cell that a learned potential had quenched. A defect's structure is a minimum from a search about one site. It needn't be the lowest there, nor its charge the stable one. The cell has one defect for about 100 O, and a uniform background cancels any charge. Its O are matched to the perfect film's by the least movement, which also names any vacant site, and a distance from the defect is from the nearest of that site and its H. r²SCAN and LAK are meta-GGAs, and HSE06 is a screened hybrid. A quadrupole coupling, as NMR sees it, is C_Q = eQV_zz/h, where V_zz is the largest principal value in size of the electric field gradient at the nucleus, with the atoms at rest and no spin. η is that tensor's asymmetry, from 0 to 1, and near 1 the sign of C_Q means little. Q is 2.85783 for ²H, −25.58 for ¹⁷O, 772 for ¹¹⁵In, 107 for ⁷¹Ga and 122 for ⁶⁷Zn, in mb (Pyykkö, Mol. Phys. 116, 1328, 2018), the last good to 8%. The cores are frozen, so their polarisation is left out. The atoms described are any H, any hydroxyl's O, the nearest metal to any H on metal and, where electrons are trapped, the nearby metal or pair of metals whose spheres gain most s electrons in r²SCAN. Beside an H, those must also match the metals that hold the electrons in our DFT code. If that leaves no O or no metal, the most changed one is added, which is that within 4 Å whose 1s level the defect moves most, up or down. In, Ga and Zn count as bonded to O within 2.65, 2.35 and 2.5 Å, and to H within 2.45, 2.2 and 2.25, and H to O within 1.3.", "film's_making": "The film is modelled by 8 cubic, periodic and stoichiometric cells of 174 atoms, with no surface and no hydrogen of their own. A learned potential cooled each from a melt, at 10 K/ps from 1,900 to 700 K, at no pressure. r²SCAN relaxed the cells to zero pressure, though a cube keeps a shear stress of about 1 GPa, and aged them: it put a vacancy (neutral, and +2) or a proton at each O, or a hydride beside each metal atom, relaxed, undid that and relaxed again, and kept any form that was over 0.04 eV lower with no O–O or metal–metal bond. A wider search can still find lower ones. A sputtered or ALD film isn't made so, and its structure may differ.", "known_errors": "Against PySCF's r²SCAN with all electrons in 11 small molecules, the gradients at In, Ga and Zn were on average 10 to 12% too small with the usual potentials, and 2 to 4% with semicore ones, which free the next s and p shells. With either they were about 4% too small at O, and 3% too large at H. In four cells of amorphous InGaZnO₄, semicore potentials raised In's by 10%, Ga's by 9% and Zn's by 4%. No value here is corrected for that. In five defects' cells with the usual potentials, a cutoff of 600 eV or four k-points moved an element's in r²SCAN by under 1% on average. No larger cell was tried, and no second code has repeated a film.", "lab_check": "Against seven measured couplings of Zn, Ga and O in crystalline oxides and hydroxides, r²SCAN's median miss was 20%, which misses our bar of 15%, LAK's 20% and HSE06's 18%. r²SCAN's were 20 to 26% too small at three Ga, 43% at the one Zn, and up to 17% too large at three O. With semicore potentials, which we tried afterwards, its median miss was 18%. We found none at In or H, or in a film.", "series": "Quadrupole couplings: single H atoms in oxygen vacancies in amorphous In–Ga–Zn oxide (In:Ga:Zn = 2:3:1)", "cell": {"name": "cell 8, site 117", "atoms_with_no_defect": "In24 Ga36 Zn12 O102", "side_Å": 12.92, "film's_density_g/cm³": 5.81}, "charge": "+1", "hydrogen_is": "H on metal", "metals_about_the_vacant_site_in_the_perfect_film": "In2Ga2", "atoms_within_4_Å_of_the_defect_or_described_below,_by_their_numbers_in_this_cell,_xyz_in_Å": "the vacant site: 0.03 -0.43 -0.28; H 173: 0.00 0.00 0.00; Ga 36: -1.18 1.22 0.40; In 14: 1.71 0.13 0.87; O 116: 0.16 -1.83 -1.91; Ga 57: 1.22 -0.47 -2.40; In 6: -0.61 -2.84 -0.35; O 80: -2.02 -0.04 1.62; O 96: -0.27 2.15 1.69; O 141: 2.44 0.42 -1.34; O 79: -0.69 2.52 -0.89; O 171: 0.80 -1.10 2.47; O 161: -0.11 0.72 -2.94; Zn 69: -1.43 -0.92 -2.78; O 155: 2.02 2.26 0.56; Ga 29: -1.01 -1.13 2.71; O 138: -2.84 1.24 -0.52; O 72: -2.46 -2.03 -1.35; O 159: -1.30 -2.76 1.61; O 162: 1.24 -3.53 0.62; O 121: 3.17 -1.38 0.97; In 23: -1.82 2.13 -2.54; Ga 35: 2.86 2.31 -1.08; O 128: 2.57 0.90 2.77; In 12: 0.35 3.88 0.15", "nuclei": [{"nucleus": "²H of atom 173", "is": "an H on metal", "neighbours_(and_how_many_O_each_metal_has)": "Ga at 1.74 Å (4 O), In at 1.92 Å (5 O); nearest O at 2.59 and 2.65 Å", "C_Q_MHz": {"r²SCAN": 0.048, "LAK": 0.049, "HSE06": 0.05}, "η": {"r²SCAN": 0.52, "LAK": 0.53, "HSE06": 0.52}}, {"nucleus": "¹⁷O of atom 116", "is": "the most changed O within 4 Å", "neighbours_(and_how_many_O_each_metal_has)": "Ga at 1.79 Å (4 O), In at 2.01 Å (5 O), Zn at 2.03 Å (5 O)", "from_the_defect_Å": 2.15, "in_the_perfect_film": "Ga at 1.88 Å (5 O), Ga at 1.89 Å (4 O), In at 2.09 Å (6 O), Zn at 2.27 Å (5 O)", "moved_from_there_Å": 0.49, "in_the_perfect_film_in_r²SCAN": {"C_Q_MHz": 4.19, "η": 0.68}, "C_Q_MHz": {"r²SCAN": -4.43, "LAK": -4.09, "HSE06": -4.68}, "η": {"r²SCAN": 0.79, "LAK": 0.8, "HSE06": 0.75}}, {"nucleus": "⁷¹Ga of atom 36", "is": "the nearest metal to an H on metal", "neighbours": "O at 1.83, 1.90, 1.91 and 1.94 Å; H at 1.74 Å; nearest metal In at 3.08 Å", "from_the_defect_Å": 1.74, "in_the_perfect_film": "O at 1.86, 1.91, 1.92, 1.95 and 1.95 Å; nearest metal In at 3.02 Å", "moved_from_there_Å": 0.23, "in_the_perfect_film_in_r²SCAN": {"C_Q_MHz": 17.0, "η": 0.27}, "C_Q_MHz": {"r²SCAN": 22.8, "LAK": 22.8, "HSE06": 24.0}, "η": {"r²SCAN": 0.23, "LAK": 0.24, "HSE06": 0.22}}], "other_atoms_within_4_Å": {"columns": "the atom (and its neighbours), its distance from the defect in Å, C_Q in MHz in the perfect film in r²SCAN, the same here in r²SCAN, LAK and HSE06, and η here in r²SCAN", "rows": ["In 14 (5 O and 1 H, was 7 O) 1.92 145 -148 -146 -157 0.54", "Ga 57 (4 O, was 5 O) 2.43 22.2 23.8 23.9 24.6 0.36", "In 6 (5 O, was 6 O) 2.50 -276 -256 -254 -271 0.64", "O 80 (Ga3) 2.59 5.41 5.34 4.99 5.55 0.33", "O 96 (InGa2, was In2Ga2) 2.75 -4.15 -3.95 -3.73 -4.11 0.75", "O 141 (In2Ga2) 2.76 -3.09 2.66 2.46 2.83 0.83", "O 79 (In2Ga) 2.76 5.07 5.05 4.64 5.32 0.38", "O 171 (In2GaZn) 2.82 2.39 2.84 2.75 2.90 0.38", "O 161 (In2GaZn) 2.90 5.56 5.81 5.52 5.99 0.47", "Zn 69 (5 O) 2.94 -9.5 10.3 10.3 10.4 0.93", "O 155 (In2Ga2) 3.08 3.35 3.35 3.17 3.51 0.88", "Ga 29 (5 O) 3.10 -13.3 13.0 13.4 13.5 0.92", "O 138 (In3Ga) 3.15 3.07 3.20 3.11 3.28 0.22", "O 72 (In3Zn) 3.15 -2.43 -2.74 -2.60 -2.86 0.85", "O 159 (InGa2) 3.29 5.33 5.62 5.32 5.77 0.07", "O 162 (In2GaZn) 3.45 -1.72 -2.26 -1.99 -2.49 0.80", "O 121 (In3Zn, was In3) 3.51 5.28 4.77 4.49 4.99 0.51", "In 23 (6 O) 3.78 -130 -132 -131 -136 0.57", "Ga 35 (5 O) 3.83 17.5 20.0 20.3 20.7 0.41", "O 128 (In3Ga) 3.89 -2.58 -2.51 -2.40 -2.56 0.96", "In 12 (6 O) 3.90 -254 -264 -264 -277 0.55"]}, "run_times": ["r²SCAN ground state, with core levels and field gradients, in VASP, 2 runs (174 atoms): 685 to 764 s each on 16 vCPUs (Intel Xeon).", "LAK ground state, with core levels and field gradients, in VASP (174 atoms): 731 s on 16 vCPUs (Intel Xeon).", "HSE06 ground state, with core levels and field gradients, in VASP (174 atoms): 3,127 s on 16 vCPUs (AMD EPYC)."]}